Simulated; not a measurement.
{"material": "amorphous Zr₅₈La₄₂ oxide", "family": "optical oxide films and glasses", "design": {"base": "Zr", "second": "La", "second_percent": 42, "third": null, "third_percent": 0, "fourth": null, "fourth_percent": 0}, "nominal_atomic_percent": {"La": 15.05, "O": 64.16, "Zr": 20.79}, "method": "One cell of this glass, which learned potentials quenched from the melt and DFT then relaxed. One cell's values scatter about the glass's. Springs kept the hot anions from pairing. So fast a quench leaves more disorder than a real glass has, and the composition may really crystallise or unmix. VASP then calculated the cells in r²SCAN+rVV10 at one k-point, without spin. A learned potential proposes how the ions follow a strain or a field, and directions in which it slides are pinned. That can leave one cell's modulus a fifth too high. The moduli are Voigt's averages, an upper bound. Neighbours are counted within 1.32 times the cation's usual distance to its three nearest anions, and their means are over the cations. The mean bond length averages each kind of bond's median. The formation energy is from the elements' crystals and molecules, with no correction. The electrons' responses are plain r²SCAN's. The spectrum is of independent electrons on a finer mesh, with the empty bands raised by HSE06's shift. Tauc's line is fitted where α is 30,000 to 200,000 per cm, and no gap is given where it ends well below the cells' lowest transitions. The index is at 633 nm, from ε∞ in a finite field, with that spectrum's dispersion.", "check_against_measurements": {"summary": "Against measurements on dense films and bulk glasses of oxides and oxynitrides, this method's mean error, and its root-mean-square error in a change, were: density 1% low and 5% (45 cases); Young's modulus 18% low and 21% (29 cases); index 1% high and 3% (34 cases); dielectric constant κ 3% low and 37% (76 cases); Tauc gap 13% low and 23% (31 cases, and 1 with no value). Over amorphous materials of all sorts, they were 1% high and 2% for 50 bond lengths, and 1% high and 13% for 53 coordination numbers. No formation energy or thermal conductivity was compared.", "properties": {"density": {"bar": "met", "least_change_taken_as_resolved": "12%"}, "Young's modulus": {"bar": "missed, with an error in a change of 21% (23% among films), against a bar of 11% and 64% for predicting no change", "least_change_taken_as_resolved": "26%"}, "refractive index": {"bar": "missed, with an error in a change of 4.1% among films, against a bar of 3.5% and 19% for predicting no change", "least_change_taken_as_resolved": "7%"}, "dielectric constant κ": {"bar": "missed, with an error in a change of 37% (45% among films), against a bar of 15% and 90% for predicting no change", "least_change_taken_as_resolved": "57%"}, "Tauc gap": {"bar": "missed, with an error in a change of 23%, against a bar of 9% and 39% for predicting no change", "least_change_taken_as_resolved": "26%"}, "mean bond length": {"bar": "missed, with an error in a change of 2.7% among films, against a bar of 2% and 22% for predicting no change", "least_change_taken_as_resolved": "4%"}, "mean coordination number": {"bar": "missed, with an error in a change of 13% (15% among films), against a bar of 10% and 69% for predicting no change", "least_change_taken_as_resolved": "17%"}}}, "known_limit": "In the comparison with measurements, five of nine films with much La or Zr had a calculated κ of 1.6 to 1.8 times the measured one, though two of LaLuO₃ had a third too little. So a rise in κ that comes from adding either may not be real.", "atoms_in_the_cell": {"La": 14, "O": 63, "Zr": 21}, "density_g_per_cm3": 5.74, "youngs_modulus_gpa": 108.551, "mean_coordination": 6.514, "mean_bond_length_angstrom": 2.284, "formation_energy_ev_per_atom": -3.71, "static_dielectric_constant": 23.315, "refractive_index": 2.116, "tauc_gap_ev": 5.138, "bulk_modulus_gpa": 94.516, "shear_modulus_gpa": 41.476, "electronic_dielectric_constant": 4.334, "hse06_gap_between_levels_at_gamma_ev": 5.146, "failures": [], "structure_from_the_learned_potential": {"cubic_cell_side_angstrom": 11.224, "positions_angstrom": {"La": [[3.855, 1.464, 2.539], [6.015, 10.715, 11.135], [1.995, 2.985, 5.885], [2.336, 10.317, 4.92], [6.095, 2.426, 6.31], [2.781, 5.564, 1.421], [9.378, 3.777, 8.556], [1.612, 10.239, 0.337], [7.047, 7.444, 1.581], [5.36, 9.732, 7.163], [7.67, 7.28, 8.822], [7.573, 10.642, 3.58], [10.825, 8.201, 2.759], [1.293, 9.013, 7.884]], "O": [[1.192, 4.91, 10.657], [0.19, 5.318, 8.131], [0.852, 4.912, 5.095], [3.261, 9.16, 6.641], [0.018, 8.102, 0.477], [2.666, 8.325, 3.667], [0.893, 3.975, 1.814], [0.47, 1.379, 1.296], [10.609, 2.915, 3.849], [6.123, 9.448, 2.262], [0.937, 7.547, 5.94], [9.672, 5.702, 1.71], [2.761, 9.487, 9.65], [6.51, 5.228, 8.141], [8.827, 2.918, 1.305], [4.965, 0.013, 9.014], [10.391, 8.197, 9.093], [6.808, 4.595, 1.935], [10.373, 10.808, 7.961], [2.002, 1.159, 10.137], [0.712, 10.292, 2.962], [3.919, 5.525, 10.021], [8.381, 1.822, 7.162], [3.762, 10.714, 1.129], [5.66, 4.636, 5.703], [5.029, 7.629, 8.498], [7.843, 9.814, 8.271], [3.918, 1.631, 6.566], [11.086, 2.345, 7.07], [1.105, 6.379, 2.953], [4.151, 10.611, 3.744], [6.816, 5.937, 10.846], [1.872, 0.298, 7.61], [4.418, 6.815, 5.003], [9.404, 5.649, 10.084], [6.742, 0.046, 5.916], [8.117, 8.701, 10.84], [9.999, 0.52, 5.051], [1.823, 1.396, 4.114], [6.991, 6.447, 3.882], [1.774, 7.107, 9.313], [2.12, 3.087, 8.429], [7.819, 2.281, 4.422], [8.278, 0.297, 10.638], [6.282, 1.094, 1.849], [4.794, 6.777, 2.255], [5.339, 3.069, 3.554], [9.378, 0.367, 2.224], [4.959, 2.859, 8.81], [9.941, 6.466, 4.39], [3.05, 5.542, 6.937], [7.577, 3.489, 10.179], [2.816, 8.005, 0.817], [9.401, 4.376, 6.279], [10.862, 11.031, 10.463], [6.581, 7.654, 6.446], [3.25, 4.91, 3.69], [5.278, 8.551, 11.223], [10.704, 2.479, 10.122], [8.626, 9.441, 5.445], [9.103, 6.997, 6.911], [8.571, 8.53, 3.089], [3.227, 3.06, 0.768]], "Zr": [[8.204, 7.475, 5.066], [3.775, 7.836, 10.141], [5.086, 6.258, 6.809], [4.123, 8.902, 2.273], [10.958, 4.861, 3.129], [11.145, 0.891, 3.282], [7.131, 2.703, 2.606], [2.209, 5.085, 8.762], [9.555, 2.531, 5.543], [8.344, 4.746, 0.455], [3.549, 1.365, 8.603], [0.382, 1.112, 8.65], [9.683, 1.262, 0.415], [5.78, 4.431, 9.755], [5.326, 5.272, 3.746], [2.397, 6.555, 4.727], [10.761, 6.047, 6.312], [8.663, 10.936, 6.737], [9.31, 9.87, 9.768], [1.367, 2.893, 0.116], [11.153, 6.738, 10.289]]}}, "structure_relaxed_by_dft": {"cubic_cell_side_angstrom": 11.209, "positions_angstrom": {"La": [[3.858, 1.462, 2.538], [6.029, 10.698, 11.12], [1.999, 2.993, 5.861], [2.362, 10.305, 4.925], [6.08, 2.406, 6.263], [2.783, 5.561, 1.425], [9.339, 3.773, 8.531], [1.605, 10.23, 0.344], [7.035, 7.431, 1.578], [5.354, 9.726, 7.151], [7.646, 7.272, 8.816], [7.583, 10.63, 3.577], [10.831, 8.192, 2.762], [1.276, 8.997, 7.874]], "O": [[1.187, 4.912, 10.648], [0.185, 5.332, 8.129], [0.858, 4.916, 5.096], [3.254, 9.079, 6.636], [11.184, 8.146, 0.462], [2.675, 8.305, 3.659], [0.902, 3.964, 1.811], [0.492, 1.377, 1.291], [10.621, 2.914, 3.855], [6.119, 9.428, 2.295], [0.903, 7.57, 5.908], [9.68, 5.712, 1.681], [2.75, 9.478, 9.639], [6.482, 5.218, 8.14], [8.83, 2.925, 1.319], [4.975, 0.013, 9.008], [10.362, 8.172, 9.064], [6.79, 4.589, 1.936], [10.355, 10.792, 7.959], [2.007, 1.166, 10.113], [0.732, 10.277, 2.975], [3.899, 5.541, 10.012], [8.353, 1.824, 7.147], [3.742, 10.709, 1.145], [5.653, 4.63, 5.707], [5.064, 7.641, 8.513], [7.82, 9.802, 8.261], [3.916, 1.599, 6.55], [11.064, 2.343, 7.062], [1.109, 6.366, 2.956], [4.17, 10.597, 3.751], [6.805, 5.927, 10.837], [1.861, 0.272, 7.589], [4.425, 6.803, 4.986], [9.381, 5.648, 10.06], [6.74, 0.031, 5.885], [8.068, 8.704, 10.824], [10.008, 0.511, 5.042], [1.84, 1.391, 4.116], [6.981, 6.43, 3.874], [1.764, 7.109, 9.312], [2.098, 3.083, 8.4], [7.824, 2.259, 4.397], [8.273, 0.296, 10.619], [6.263, 1.091, 1.812], [4.777, 6.76, 2.255], [5.339, 3.037, 3.579], [9.382, 0.369, 2.216], [4.93, 2.864, 8.799], [9.92, 6.435, 4.375], [3.038, 5.567, 6.928], [7.557, 3.476, 10.178], [2.788, 7.991, 0.817], [9.394, 4.364, 6.263], [10.851, 11.021, 10.447], [6.554, 7.67, 6.417], [3.245, 4.884, 3.707], [5.243, 8.542, 0.051], [10.687, 2.492, 10.104], [8.637, 9.422, 5.446], [9.067, 6.957, 6.898], [8.574, 8.508, 3.094], [3.247, 3.075, 0.743]], "Zr": [[8.192, 7.461, 5.053], [3.764, 7.827, 10.129], [5.076, 6.262, 6.8], [4.122, 8.892, 2.263], [10.943, 4.856, 3.122], [11.149, 0.894, 3.273], [7.12, 2.691, 2.59], [2.199, 5.083, 8.753], [9.547, 2.518, 5.534], [8.339, 4.744, 0.452], [3.551, 1.359, 8.591], [0.392, 1.118, 8.633], [9.676, 1.266, 0.404], [5.759, 4.419, 9.763], [5.322, 5.248, 3.743], [2.403, 6.557, 4.74], [10.744, 6.044, 6.307], [8.654, 10.919, 6.736], [9.303, 9.849, 9.761], [1.374, 2.899, 0.113], [11.126, 6.734, 10.287]]}}, "run_times": ["melt and quench on the learned potential PET-MAD-S 1.6, 6 runs (98 to 103 atoms): 8,258 to 15,128 s each on 4 vCPUs (AMD EPYC).", "r²SCAN+rVV10 relaxation in VASP, 6 runs (98 to 103 atoms): 631 to 994 s each on 16 vCPUs (AMD EPYC, Intel Xeon).", "r²SCAN response to a field in VASP, 4 runs (98 to 103 atoms): 1,781 to 3,157 s each on 16 vCPUs (AMD EPYC, Intel Xeon).", "r²SCAN+rVV10 force constants in VASP, 4 runs (98 to 103 atoms): 882 to 1,643 s each on 16 vCPUs (AMD EPYC, Intel Xeon).", "r²SCAN+rVV10 elastic constants in VASP, 6 runs (98 to 103 atoms): 1,070 to 3,351 s each on 16 vCPUs (AMD EPYC, Intel Xeon).", "HSE06 levels in VASP, 4 runs (98 to 103 atoms): 393 to 617 s each on 16 vCPUs (AMD EPYC, Intel Xeon).", "r²SCAN optical spectrum in VASP, 4 runs (98 to 103 atoms): 985 to 1,576 s each on 16 vCPUs (AMD EPYC, Intel Xeon).", "r²SCAN response to a field in VASP (again, by damped steps, as the Born charges had missed their sum rule) (98 atoms): 6,436 s on 16 vCPUs (AMD EPYC)."]}